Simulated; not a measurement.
{"formula": "V5S4", "space_group": "I4/m", "property": "magnetic moments under pressure", "method": {"name": "r²SCAN, from cells of slightly less and more volume with the shape and atoms relaxed, at 0 K", "program": "dft", "known_error": "In our tests of r²SCAN on three strongly magnetic metals, the net moment's fall with pressure was within 12% of the measured one in two of them, but three times too small in YFe₂, and in 29 crystals whose d ln m/d ln V was 1 or more, another meta-GGA found no magnetic order in half, and typically differed by a factor of two in the rest."}, "notes": ["r²SCAN can give V, Cr or Mn moments that are too large, or that the real metal lacks, and may then make it far too soft. In one test, on ten metals in which a third or more of the atoms were of those elements and had at least 1 μB, three bulk moduli were 24 to 43% below the measured ones, and the rest within 18%.", "The remaining notes are on the crystal's structure and ground state.", "r²SCAN can give a metal moments that are too large, or that the real one lacks, and can choose the wrong order."], "caution": "Some of these results are doubtful; see the notes after them.", "structure": {"cell": {"a": 9.061, "c": 3.248}, "sites": [["V", "2a", 0, 0, 0], ["V", "8h", 0.3017, 0.3798, 0], ["S", "8h", 0.0641, 0.2697, 0]], "relaxed_in": "r²SCAN", "starting_structure": "a measured one from the Crystallography Open Database"}, "values": {"log_moment_slope_with_log_volume": 3.98, "hydrostatic_bulk_modulus_GPa": 54.0}, "ground_state": {"method": "r²SCAN", "program": "dft", "energy_above_hull_meV_per_atom": 96, "magnetic_order": "antiferromagnetic"}, "notes_on_the_results": {"notes": ["With 2% less and more volume (steps of 0.02 in ln V), and the shape and atoms relaxed, in the same magnetic order, the pressure changes by +1.35 and −0.82 GPa, which is a bulk modulus of 54.0 GPa. Each 1% of volume changes a by 0.25% and c by 0.51%.", "The integral of the spin density's size, which is 0.91 μB per atom, changes by −7.63% when squeezed and by +8.29% when stretched, so d ln m/d ln V is 3.98.", "Its elastic constants didn't settle whether the structure is mechanically stable, and these results are for it with its symmetry kept."]}, "run_times": {"this_property": ["r²SCAN relaxation in a fixed cell, 7 runs (18 atoms, 324 k-points, spin-polarised): from 42 s (3 steps) to 1.9 min (2 steps) on 16 vCPUs, summing to 10 min."]}}